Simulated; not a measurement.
{"formula": "Zr15VO32", "space_group": "P1", "property": "surface energy and band edges", "of": {"face": "(1 -2 0)", "terminations": ["O, with Zr4O11 at 0.36 Å beneath it as cut", "Zr4VO12, with 3 Zr at 0.31 Å beneath it as cut"]}, "method": {"name": "r²SCAN+U (U = 1 eV on V) on a slab", "program": "dft"}, "notes": ["The cut breaks 14.9 Zr–O (2.06 to 2.39 Å) and 0.6 V–O (1.90 Å) bonds per nm², for the two new faces together.", "The slab's two sides differ, so its energy and stress are their means, and any pair of numbers is in the order of the terminations.", "With a U, the d or f electrons at a face may have several states, and no other was sought.", "The slab is bare and stoichiometric. A learned potential (PET-OMat) chose its cut.", "The remaining notes are on the crystal's structure and ground state.", "r²SCAN+U can choose the wrong magnetic order, or give one to a crystal that really has none.", "A U can give moments to a compound with one d electron that really has none, as it does the metal SrVO₃, and VO₂, whose ions really pair."], "caution": "Some of these results are doubtful; see the notes after them.", "values": {"mean_surface_energy_J_per_m2": null, "ionisation_energy_eV": null, "electron_affinity_eV": null}, "structure": {"cell": {"a": 5.176, "b": 10.287, "c": 10.709, "alpha": 98.96, "beta": 90.37, "gamma": 90.63}, "sites": [["Zr", "1a", 0, 0, 0], ["Zr", "1a", 0.0085, 0.0003, 0.5019], ["Zr", "1a", -0.002, 0.5074, 0.0067], ["Zr", "1a", 0.4194, 0.997, 0.7527], ["Zr", "1a", 0.4226, 0.5014, 0.254], ["Zr", "1a", 0.4222, 0.0012, 0.2502], ["Zr", "1a", 0.4922, 0.7256, 0.0388], ["Zr", "1a", 0.5141, 0.223, 0.5391], ["Zr", "1a", 0.5067, 0.7232, 0.5465], ["Zr", "1a", 0.5066, 0.2296, 0.0397], ["Zr", "1a", 0.914, 0.7165, 0.7937], ["Zr", "1a", 0.9181, 0.7271, 0.2932], ["Zr", "1a", 0.9265, 0.225, 0.7896], ["Zr", "1a", 0.9265, 0.2259, 0.2897], ["Zr", "1a", 1.0089, 0.5026, 0.5065], ["V", "1a", 0.4219, 0.4804, 0.7384], ["O", "1a", 0.1376, 0.8944, 0.8248], ["O", "1a", 0.1421, 0.8961, 0.3256], ["O", "1a", 0.1501, 0.3947, 0.3271], ["O", "1a", 0.1781, 0.4075, 0.8179], ["O", "1a", 0.2149, 0.14, 0.6591], ["O", "1a", 0.2068, 0.6373, 0.1666], ["O", "1a", 0.2091, 0.1404, 0.1577], ["O", "1a", 0.22, 0.6283, 0.6684], ["O", "1a", 0.1743, 0.6532, 0.9271], ["O", "1a", 0.2181, 0.1406, 0.9074], ["O", "1a", 0.2177, 0.6392, 0.4149], ["O", "1a", 0.2247, 0.1386, 0.4082], ["O", "1a", 0.2849, 0.3978, 0.0721], ["O", "1a", 0.284, 0.8942, 0.5755], ["O", "1a", 0.2768, 0.897, 0.0758], ["O", "1a", 0.304, 0.3962, 0.5751], ["O", "1a", 0.6594, 0.3396, 0.7161], ["O", "1a", 0.6399, 0.8323, 0.2186], ["O", "1a", 0.6502, 0.3342, 0.2162], ["O", "1a", 0.6449, 0.8319, 0.7193], ["O", "1a", 0.6702, 0.5839, 0.879], ["O", "1a", 0.7074, 0.0919, 0.882], ["O", "1a", 0.7087, 0.5877, 0.3862], ["O", "1a", 0.712, 0.0883, 0.3835], ["O", "1a", 0.7261, 0.092, 0.6354], ["O", "1a", 0.7248, 0.5863, 0.6343], ["O", "1a", 0.7179, 0.0906, 0.1324], ["O", "1a", 0.7175, 0.5912, 0.1341], ["O", "1a", 0.7821, 0.8321, 0.4701], ["O", "1a", 0.7671, 0.8337, 0.9665], ["O", "1a", 0.7946, 0.3299, 0.4688], ["O", "1a", 0.7941, 0.3325, 0.9624]], "relaxed_in": "r²SCAN+U (U = 1 eV on V)", "starting_structure": "a calculated one from the Materials Project", "slab": {"atoms": 240, "thickness_A": 18.2, "surface_cell": {"a": 10.71, "b": 14.51, "gamma": 83.4}}}, "ground_state": {"method": "r²SCAN+U", "program": "dft", "energy_above_hull_meV_per_atom": 17, "magnetic_order": "ferromagnetic", "kind_of_order_is_decided_in_this_method": false}, "notes_on_the_results": {"notes": ["As cut, the slab has an electric field inside, from a polar cut or from charge that passes between its sides, and it wasn't relaxed. Another termination of this face needn't have one. Such a field tilts a slab's levels, and makes its energy depend on its thickness. So its figures are unreliable, and none is given as a value.", "The remaining notes are on the crystal's structure and ground state.", "The magnetic order is undecided, since the lowest states are too close to rank with confidence."], "on_the_method": {"known_error": "None applies, since it gives no value."}}, "run_times": {"this_property": ["The learned potential PET-OMat, first guess at the structure, which DFT may not use (48 atoms): 23 s on 4 vCPUs (AMD EPYC).", "The learned potential PET-OMat, screening and relaxations of candidate slabs, 12 runs: from 8 s (at most 96 atoms) to 13 min (at most 200 atoms, 15 faces) on 16 vCPUs, summing to 43 min.", "r²SCAN+U single point, 14 runs (spin-polarised): from 36 s (48 atoms, 28 k-points) to 43 min (288 atoms, 4 k-points, cell with vacuum) on 16 vCPUs, summing to 3.0 h.", "r²SCAN+U single point, 5 runs (spin-polarised): from 5.2 min (48 atoms, 432 k-points) to 2.1 h (288 atoms, 22 k-points, cell with vacuum) on 32 vCPUs, summing to 4.0 h.", "r²SCAN+U single point, unfinished (288 atoms, 16 k-points, spin-polarised, cell with vacuum): 32 min on 32 vCPUs (AMD EPYC).", "r²SCAN+U single point with band energies (48 atoms, 12 k-points, bands at 1 k-point, spin-polarised): 18 s on 16 vCPUs (AMD EPYC).", "HSE06 single point with band energies (48 atoms, 12 k-points, bands at 3 k-points, spin-polarised): 4.2 min on 32 vCPUs (Intel Xeon).", "Together these used 205 vCPU-hours.", "These runs were for 8 cuts of its faces together."]}}